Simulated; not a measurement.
{"material": "amorphous Hf₂Sc₂O₇ on GaP", "family": "amorphous insulators on silicon, germanium and other cubic channels", "design": {"channel": "GaP", "host": "Hf", "guest": "Sc", "share": 0.5, "nitrogen": 0}, "what": "one cell of amorphous Hf₂Sc₂O₇", "formula": "Hf18Sc18O63", "method": "Quenched from the melt with the learned potential PET-MAD, which also gave the vibrations, and relaxed with its cell in r²SCAN (our DFT code). The gap with vibrations is from one snapshot, so its difference from the gap at rest is noisy. A gap is at Γ. It passes over one filled level for every 20 anions, and up to as many empty ones that are spread over fewer than ten atoms. The optical permittivity is from r²SCAN in VASP.", "check_against_measurements": {"summary": "This method failed its check, against internal photoemission from one group on 12 channels and photoemission from seven groups on silicon. Between channels, a change in the insulator's conduction edge over the channel's valence edge was 0.68 eV off (root mean square), where 0.5 was allowed and predicting no change gives 0.70. A change of insulator was 0.69 eV off for electrons, against 0.64, and 0.87 for holes, against 0.92. Without silica, both were about twice as far off as predicting no change. Against internal photoemission, the conduction edges of insulators other than silica lay 0.5 eV too low on silicon, on average, and 0.5 eV too high on germanium. Barriers for holes were 0.7 eV too high on average, and Al₂O₃'s and HfO₂'s on silicon 0.9 to 2.3 eV too high. Nine of the alloy channels weren't compared, SiGe among them. The channel's gap, which the barrier for electrons subtracts, is unchecked, as are the density, the permittivity and the bonds.", "properties": {}}, "caveats": ["By our own rule, a cell is partly crystallised if its cations' strongest Bragg peak is over half a perfect crystal's. Glassy ones have 0.15 to 0.4 of it, and some lie between.", "The hybrid's gaps of these glasses can miss those of real films by about 2 eV either way. Silica's is 9.9 eV against a measured 8.9 (Afanas'ev and Stesmans, 2000)."], "quench_ps": 13.8, "partly_crystallised": false, "density_g_cm3": 6.458, "optical_permittivity_zz": 3.931, "gap_ev": {"r2scan": 4.427, "hse06": 5.605, "dielectric_dependent_pbe0": 6.415, "dielectric_dependent_pbe0_with_vibrations": 6.426}, "cations": {"Hf": {"anions_around": 6.111, "median_bond_angstrom": 2.091}, "Sc": {"anions_around": 5.722, "median_bond_angstrom": 2.102}}, "largest_force_left_ev_angstrom": 0.027, "structure_from_learned_potential": {"lattice_angstrom": [[10.896, 0.0, 0.0], [0.0, 10.896, 0.0], [0.0, 0.0, 10.896]], "sites_fractional": [["Hf", 0.5244, 0.7507, 0.4916], ["O", 0.3157, 0.487, 0.2075], ["O", 0.0512, 0.1292, 0.2763], ["Sc", 0.4787, 0.4789, 0.3233], ["Hf", 0.0874, 0.2624, 0.6852], ["Sc", 0.9905, 0.7638, 0.3449], ["Sc", 0.3783, 0.0128, 0.5789], ["Hf", 0.9465, 0.2266, 0.0694], ["O", 0.9716, 0.6973, 0.0113], ["O", 0.125, 0.3913, 0.8192], ["O", 0.5462, 0.5397, 0.1493], ["Sc", 0.9315, 0.4853, 0.2538], ["O", 0.8516, 0.647, 0.3361], ["O", 0.2419, 0.5502, 0.6938], ["O", 0.3057, 0.7821, 0.943], ["Sc", 0.6714, 0.1046, 0.1002], ["Sc", 0.3962, 0.6092, 0.0553], ["O", 0.7849, 0.5333, 0.132], ["Hf", 0.3138, 0.4183, 0.8062], ["Sc", 0.1597, 0.0315, 0.1505], ["O", 0.6602, 0.0876, 0.2757], ["O", 0.574, 0.2463, 0.0268], ["O", 0.6859, 0.4646, 0.9088], ["O", 0.8297, 0.0542, 0.0108], ["Sc", 0.6528, 0.1062, 0.6099], ["Hf", 0.6569, 0.3938, 0.0965], ["O", 0.5234, 0.0184, 0.0547], ["O", 0.9573, 0.9015, 0.5762], ["Sc", 0.1615, 0.997, 0.8691], ["Hf", 0.7799, 0.5651, 0.4961], ["Hf", 0.0505, 0.5573, 0.7279], ["O", 0.0835, 0.1281, 0.01], ["O", 0.0769, 0.1887, 0.5116], ["O", 0.5993, 0.8105, 0.3164], ["Hf", 0.9769, 0.0406, 0.4385], ["Hf", 0.4321, 0.2881, 0.5695], ["O", 0.8826, 0.2656, 0.9072], ["Hf", 0.8215, 0.806, 0.69], ["O", 0.5838, 0.3437, 0.2639], ["O", 0.7397, 0.9756, 0.7159], ["Hf", 0.2174, 0.5445, 0.3602], ["O", 0.4235, 0.5708, 0.8722], ["O", 0.2479, 0.9449, 0.7053], ["O", 0.332, 0.327, 0.9696], ["O", 0.9166, 0.8976, 0.8397], ["Sc", 0.4001, 0.1779, 0.0545], ["Sc", 0.2048, 0.3947, 0.0881], ["O", 0.3791, 0.6497, 0.3868], ["O", 0.3298, 0.1524, 0.4669], ["O", 0.4776, 0.6994, 0.6665], ["O", 0.2643, 0.2207, 0.1896], ["O", 0.3246, 0.9647, 0.2245], ["Sc", 0.8105, 0.6202, 0.9583], ["O", 0.4801, 0.1341, 0.6694], ["O", 0.1437, 0.7029, 0.447], ["Sc", 0.3163, 0.7051, 0.772], ["Hf", 0.6604, 0.6921, 0.1928], ["O", 0.3, 0.0361, 0.9868], ["O", 0.032, 0.1076, 0.7646], ["O", 0.1013, 0.8977, 0.0113], ["O", 0.6002, 0.2608, 0.5012], ["O", 0.7877, 0.2685, 0.1633], ["O", 0.1203, 0.7327, 0.7476], ["O", 0.8252, 0.4129, 0.3928], ["O", 0.8014, 0.104, 0.4722], ["O", 0.0221, 0.3806, 0.1197], ["Sc", 0.7029, 0.9524, 0.3815], ["O", 0.358, 0.8486, 0.4974], ["Hf", 0.1969, 0.2384, 0.3674], ["Hf", 0.8557, 0.0806, 0.8213], ["O", 0.3389, 0.3938, 0.4306], ["Hf", 0.1408, 0.7175, 0.0703], ["O", 0.762, 0.2119, 0.7221], ["Hf", 0.8079, 0.3863, 0.7751], ["O", 0.883, 0.9167, 0.33], ["O", 0.6078, 0.5818, 0.4141], ["O", 0.7122, 0.7504, 0.5473], ["Sc", 0.7173, 0.2542, 0.3611], ["O", 0.9192, 0.5234, 0.8498], ["O", 0.0834, 0.6072, 0.234], ["Sc", 0.58, 0.5702, 0.7624], ["O", 0.1038, 0.4002, 0.3638], ["O", 0.7658, 0.7816, 0.0806], ["O", 0.1037, 0.8442, 0.2235], ["O", 0.2708, 0.2764, 0.6803], ["O", 0.727, 0.6998, 0.81], ["O", 0.1436, 0.9439, 0.4336], ["O", 0.2143, 0.5589, 0.9991], ["Hf", 0.4013, 0.8863, 0.0694], ["O", 0.527, 0.7507, 0.0712], ["O", 0.9594, 0.3931, 0.6519], ["Hf", 0.2677, 0.8267, 0.3381], ["O", 0.4705, 0.4132, 0.6998], ["O", 0.71, 0.4857, 0.652], ["Sc", 0.1304, 0.8416, 0.5964], ["O", 0.568, 0.9532, 0.5179], ["O", 0.9209, 0.6429, 0.6118], ["Sc", 0.912, 0.8752, 0.0185], ["O", 0.3076, 0.7359, 0.172]]}, "structure_after_r2scan": {"lattice_angstrom": [[11.051, 0.034, 0.408], [0.034, 11.083, 0.206], [0.408, 0.206, 10.58]], "sites_fractional": [["Hf", 0.5218, 0.7294, 0.4839], ["O", 0.2843, 0.433, 0.274], ["O", 0.0115, 0.1155, 0.223], ["Sc", 0.4751, 0.4748, 0.3338], ["Hf", 0.1059, 0.2826, 0.6391], ["Sc", 0.9603, 0.7345, 0.3789], ["Sc", 0.412, 0.9866, 0.5959], ["Hf", 0.9492, 0.226, 0.0684], ["O", 0.9797, 0.6942, 0.051], ["O", 0.1173, 0.4062, 0.7831], ["O", 0.5314, 0.5416, 0.1471], ["Sc", 0.9172, 0.5125, 0.2114], ["O", 0.8232, 0.6529, 0.3017], ["O", 0.2106, 0.6123, 0.7403], ["O", 0.3061, 0.7803, 0.9758], ["Sc", 0.665, 0.1193, 0.0852], ["Sc", 0.3944, 0.627, 0.057], ["O", 0.7737, 0.5416, 0.0968], ["Hf", 0.2954, 0.4418, 0.7948], ["Sc", 0.1695, 0.0564, 0.1302], ["O", 0.6455, 0.0938, 0.2673], ["O", 0.5573, 0.2599, 0.0293], ["O", 0.6674, 0.4482, 0.895], ["O", 0.8339, 0.0595, 0.0183], ["Sc", 0.6754, 0.0882, 0.6209], ["Hf", 0.6471, 0.4015, 0.0869], ["O", 0.528, 0.0321, 0.0204], ["O", 0.9322, 0.8664, 0.518], ["Sc", 0.1468, 0.0021, 0.8654], ["Hf", 0.7678, 0.5417, 0.4745], ["Hf", 0.0362, 0.5511, 0.685], ["O", 0.0938, 0.1432, 0.9825], ["O", 0.1398, 0.2369, 0.4544], ["O", 0.6001, 0.8105, 0.3129], ["Hf", 0.9687, 0.0086, 0.3798], ["Hf", 0.4571, 0.2672, 0.6079], ["O", 0.8977, 0.2615, 0.8945], ["Hf", 0.8088, 0.7888, 0.6664], ["O", 0.5857, 0.3454, 0.2706], ["O", 0.7839, 0.9617, 0.7185], ["Hf", 0.2133, 0.5676, 0.3957], ["O", 0.4156, 0.5794, 0.8767], ["O", 0.2447, 0.8981, 0.7205], ["O", 0.3141, 0.3468, 0.9567], ["O", 0.976, 0.9316, 0.8688], ["Sc", 0.3992, 0.1896, 0.9992], ["Sc", 0.2055, 0.3935, 0.1107], ["O", 0.3826, 0.6118, 0.4363], ["O", 0.3765, 0.1245, 0.4834], ["O", 0.4813, 0.7122, 0.6736], ["O", 0.282, 0.2091, 0.1715], ["O", 0.3158, 0.9647, 0.2156], ["Sc", 0.8418, 0.6455, 0.9373], ["O", 0.4963, 0.1075, 0.7022], ["O", 0.1474, 0.7268, 0.4855], ["Sc", 0.3276, 0.7299, 0.785], ["Hf", 0.6603, 0.691, 0.1851], ["O", 0.303, 0.0367, 0.9668], ["O", 0.0472, 0.1181, 0.7208], ["O", 0.1101, 0.9049, 0.0449], ["O", 0.6249, 0.2421, 0.5181], ["O", 0.7761, 0.2736, 0.1376], ["O", 0.9764, 0.7331, 0.7262], ["O", 0.8263, 0.4105, 0.3547], ["O", 0.8128, 0.0874, 0.4476], ["O", 0.0238, 0.3773, 0.1244], ["Sc", 0.6932, 0.9531, 0.3657], ["O", 0.382, 0.853, 0.4745], ["Hf", 0.2957, 0.2395, 0.3656], ["Hf", 0.8828, 0.0836, 0.8191], ["O", 0.394, 0.354, 0.4562], ["Hf", 0.1412, 0.7281, 0.1123], ["O", 0.7531, 0.1958, 0.7412], ["Hf", 0.8039, 0.3715, 0.7706], ["O", 0.8608, 0.9073, 0.2776], ["O", 0.6084, 0.5793, 0.387], ["O", 0.7041, 0.7201, 0.539], ["Sc", 0.7178, 0.2496, 0.3488], ["O", 0.9059, 0.5153, 0.8278], ["O", 0.0664, 0.6016, 0.2784], ["Sc", 0.5815, 0.5628, 0.7674], ["O", 0.1489, 0.4694, 0.5404], ["O", 0.7644, 0.787, 0.0586], ["O", 0.0812, 0.8493, 0.2726], ["O", 0.2821, 0.2745, 0.6955], ["O", 0.7196, 0.6932, 0.8072], ["O", 0.1378, 0.9744, 0.4616], ["O", 0.2182, 0.5655, 0.0527], ["Hf", 0.4096, 0.9068, 0.0621], ["O", 0.5172, 0.7629, 0.0835], ["O", 0.9445, 0.3735, 0.6367], ["Hf", 0.2474, 0.8552, 0.3609], ["O", 0.465, 0.4218, 0.7028], ["O", 0.7045, 0.4738, 0.6435], ["Sc", 0.0927, 0.8511, 0.6175], ["O", 0.5904, 0.9447, 0.535], ["O", 0.9216, 0.6116, 0.5332], ["Sc", 0.913, 0.8897, 0.064], ["O", 0.2831, 0.7133, 0.2362]]}, "run_times": ["r²SCAN and HSE06 on the channel's crystal in our DFT code (8 atoms): 15 s on 16 vCPUs (AMD EPYC).", "melt, quench and vibrations of the glass with PET-MAD, 6 runs (99 atoms): 1,914 to 2,050 s each on 4 vCPUs (AMD EPYC).", "r²SCAN relaxation of the glass in our DFT code, 6 runs (99 atoms): 105 to 473 s each on 16 vCPUs (AMD EPYC, Intel Xeon).", "levels of the glass in our DFT code, once with HSE06 and twice with dielectric-dependent PBE0, 6 runs (99 atoms): 345 to 867 s each on 16 vCPUs (AMD EPYC, Intel Xeon).", "melt and quench of the insulator on the channel with PET-MAD, 10 runs (221 atoms): 519 to 1,224 s each on 16 vCPUs (AMD EPYC, Intel Xeon).", "r²SCAN relaxation of the stack in our DFT code, 10 runs (221 atoms): 170 to 660 s each on 16 vCPUs (AMD EPYC, Intel Xeon)."]}